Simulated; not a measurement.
{"formula": "Mg2CrWO6", "space_group": "P1", "property": "lattice thermal conductivity", "of": {"temperature_K": 600}, "method": {"name": "the phonons' Boltzmann equation with three-phonon, four-phonon and isotope scattering but none by spins, and wave-like tunnelling between branches, on forces from r²SCAN+U", "program": "The DFT code, phono3py 4.13 and FourPhonon 1.3, with our own scripts for the force constants", "known_error": "Our test against measurement left out runs that failed such a check."}, "notes": ["Cr and W are ordered here on sites with like surroundings, over which a real sample may mix them at random. The conductivity is the ordered model's. Scattering by disorder is left out, so the disordered alloy's may be several times lower, above all where it mixes unlike masses.", "The forces are those of the antiferromagnetic state that was calculated, at 0 K. Heat that the spins carry is left out, and so is their scattering of phonons. That scattering would lower the lattice's part, above all where the spins are disordered. In our test at 300 K, MnF₂, MnO and MnTe, and NiO and Fe₂O₃ with a U, came out at 0.7 to 1.4 times their measured conductivities, but Cr₂O₃ at 3.4 times.", "An element's sites are numbered in the order in which the structure lists them.", "Wavevectors q are in the reciprocal axes of the conventional cell.", "The values leave out spin–orbit coupling.", "The remaining notes are on the crystal's structure and ground state.", "The gap in r²SCAN+U may be too narrow, but a U on Mo or W can also open a gap in a crystal that is really a metal.", "The magnetic orders were compared without spin–orbit coupling, which is strong on W, and can change which is lowest.", "r²SCAN+U can choose the wrong magnetic order, or give one to a crystal that really has none.", "With a U, an order of the d orbitals can distort a crystal far more than it really does."], "caution": "Some of these results are doubtful; see the notes after them.", "structure": {"cell": {"a": 5.072, "b": 5.123, "c": 5.424, "alpha": 62.14, "beta": 62.71, "gamma": 60.4}, "sites": [["Mg", "1a", 0, 0, 0], ["Mg", "1a", 0.4967, 0.5067, 0.5056], ["Cr", "1a", 0.7886, 0.8001, 0.623], ["W", "1a", 0.2874, 0.3006, 0.1241], ["O", "1a", 0.0689, 0.4156, 0.8451], ["O", "1a", 0.1731, 0.9177, 0.3384], ["O", "1a", 0.4036, 0.6849, 0.8377], ["O", "1a", 0.5516, 0.1864, 0.3415], ["O", "1a", 0.6727, 0.0846, 0.8344], ["O", "1a", 0.9048, 0.5843, 0.333]], "relaxed_in": "r²SCAN+U (U = 1 eV on Cr and 3 eV on W)", "starting_structure": "a calculated one from the Materials Project"}, "values": {"conductivity_W_per_m_K": null}, "ground_state": {"method": "r²SCAN+U", "program": "dft", "energy_above_hull_meV_per_atom": 82, "magnetic_order": "antiferromagnetic"}, "notes_on_the_results": {"notes": ["The conductivity isn't settled, since the fitted force constants miss the cubic forces by 31.5%, where the limit is 25%. That is a failure of the fit, which in a magnet or a metal can come of the electrons changing their state as the atoms move.", "The solution itself came to 4.79 W/(m K), as a mean over directions. That and the figures below may be far off, and count as no values. The force constants were fitted to the forces in 142 randomly displaced supercells, with Born charges found by perturbation theory with PBEsol+U, on the crystal as relaxed in that, with a U of 2.8 eV on Cr and 6.2 eV on W.", "By direction, the solution came to 4.67 W/(m K) along a, 4.72 along b and 4.75 along c, and its principal values are 4.60, 4.80 and 4.95. The lowest lies 25° from a.", "The heat capacity is 3.68 MJ/(m³ K). In displacements as large as classical thermal motion's, the cubic forces are 22% of the harmonic ones. The strongest bonds set that figure, which says little of a loosely held atom. Over all the modes, most of which carry little heat, the phonons' widths are on average 3.2% of their frequencies. Four-phonon collisions make 5% of the scattering of those that carry the heat.", "Half of the heat is carried by phonons below 72 cm⁻¹, and nine tenths below 222, in a spectrum that reaches 794. Half is carried by free paths of over 27 nm, in modes that hold 0.46% of the heat capacity. Half is carried by phonons that are faster than 3.8 km/s, and half by those that live longer than 6.5 ps. These medians follow whichever modes still carry the heat, so more scattering can raise them.", "By frequency, in steps of 50 cm⁻¹ from zero, the shares of the heat are 20, 49, 19, 1, 2, 2 and 2%, with 4% above 350. By branch, counted from the lowest at each wavevector, the first 6 carry 28, 30, 30, 1, 1 and 1%, and the other 24 together 9%.", "These are the 8 modes with the largest shares of the heat on this mesh of 891 wavevectors, each with its number of equivalent wavevectors, its frequency, speed and lifetime, and their joint share: branch 3 at q = (0, 0, 1/9), ×2, 57 cm⁻¹, 6.8 km/s, 21 ps, 3.7%; branch 3 at q = (1/11, 0, 0), ×2, 53 cm⁻¹, 7.0 km/s, 20 ps, 3.5%; branch 3 at q = (1/11, 1/9, 1/9), ×2, 60 cm⁻¹, 6.8 km/s, 12 ps, 2.2%; branch 3 at q = (0, 1/9, 0), ×2, 64 cm⁻¹, 6.8 km/s, 12 ps, 2.2%; branch 1 at q = (1/11, 1/9, 0), ×2, 31 cm⁻¹, 3.9 km/s, 30 ps, 1.7%; branch 2 at q = (1/11, 0, 1/9), ×2, 37 cm⁻¹, 4.0 km/s, 27 ps, 1.6%; branch 1 at q = (1/11, 0, 1/9), ×2, 35 cm⁻¹, 3.9 km/s, 30 ps, 1.6%; branch 2 at q = (1/11, 1/9, 0), ×2, 38 cm⁻¹, 3.8 km/s, 30 ps, 1.6%. The modes nearest Γ also stand for the longer waves that the mesh misses, so their shares, and those of the lowest frequencies, depend on the mesh.", "It would be 5% higher without four-phonon scattering, the same with one isotope of each element, and the same by relaxation times. Tunnelling between modes gives 12% of it, or 0.59 W/(m K), which is left out of the shares of the heat above. Our own correction for the longest sound waves, which phono3py's mesh samples poorly, gives 15% of the conductivity. In grains of 100 nm, whose walls scatter every phonon, it is 3.57 W/(m K), or 75% as much. That includes 0.59 W/(m K) of tunnelling, which was calculated again with the walls' scattering added to the modes' widths. Of the heat in those grains, tunnelling aside, half is carried below 89 cm⁻¹ and nine tenths below 292, and the lowest three branches carry 83%. Tunnelling isn't calculated again for the mean values without four-phonon scattering and with one isotope of each element, but is held at 0.59 W/(m K).", "By the fitted force constants, the lowest optical mode at Γ is 196 cm⁻¹, with 48% of its kinetic energy on Mg (43% on Mg1), 27% on W and 15% on O; and the lowest mode of the waves that double the cell, at q = (1/2, 1/2, 0), is 107 cm⁻¹, with 72% of its kinetic energy on W and 13% on O. A mode can be low because its atoms are heavy, so these shares needn't show which atom is held most loosely.", "A separate calculation of its harmonic spectrum, by frozen waves, found no imaginary mode at its own wavevectors.", "The remaining notes are on the crystal's structure and ground state.", "The crystal's relaxation began in space group R3 with 10 atoms in the primitive cell, and didn't keep that symmetry.", "Learned potentials relaxed some other structures of this formula and put them higher, and DFT didn't calculate them, so one may still be lower.", "The lowest calculated mixture of competing phases rests on the fitted energy of W, with which that metal's compounds are usually off by 0.1 eV for each of its atoms, and seldom by over 0.3. Alloys and other metal-rich compounds of W are left out in r²SCAN+U, and one of them might lower the mixture."]}, "run_times": {"this_property": ["Drawing of randomly displaced supercells: 5 s on 4 vCPUs (AMD EPYC).", "r²SCAN+U single point, 146 runs (spin-polarised): from 16 s (60 atoms, 2×2×2 k-mesh) to 8.2 min (100 atoms, 2×2×2 k-mesh) on 16 vCPUs, summing to 3.0 h.", "PBEsol+U single point, 4 runs (20 atoms, spin-polarised): from 15 s (24 k-points, light settings) to 43 s (60 k-points) on 4 vCPUs (Intel Xeon), summing to 1.8 min.", "PBEsol+U single point (20 atoms, 192 k-points, spin-polarised): 25 s on 16 vCPUs (Intel Xeon).", "PBEsol+U search for the lowest filling of the orbitals, 2 runs (20 atoms, 18 k-points, spin-polarised, light settings): 16 to 95 s each on 4 vCPUs (Intel Xeon).", "PBEsol+U relaxation (20 atoms, 60 k-points, spin-polarised, 7 steps): 15 s on 16 vCPUs (AMD EPYC).", "PBEsol+U single point with band energies, 2 runs (20 atoms, 192 k-points, spin-polarised): 26 s (bands at 132 k-points) and 50 s (bands at 36 k-points) on 16 vCPUs.", "PBEsol+U DFPT permittivity and Born charges with their ground state (20 atoms, 80 k-points, further k-points of its own for the field's response, spin-polarised): 59 s on 16 vCPUs (Intel Xeon).", "phono3py and FourPhonon, phonon Boltzmann transport with three-phonon scattering and randomly sampled four-phonon processes, after a fit of force constants to given forces (10 atoms, 891 three-phonon q-points): 28 min on 16 vCPUs (AMD EPYC).", "Together these used 56 vCPU-hours."]}}